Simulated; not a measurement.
{"formula": "BeZnSi2As4", "space_group": "I-4", "property": "point defect", "of": {"defect": "Pr on Zn's site"}, "method": {"name": "HSE06 supercell at one k-point, with the atoms held where r²SCAN left them after a search in PBEsol, and corrected for its size, with the 4f electrons of Pr held in the core, as many as Pr³⁺ has", "program": "VASP 6.6.1, with our DFT code for the band gap and the permittivities, and pydefect 0.10.1 for the correction", "known_error": "This sort of defect wasn't checked systematically, but donors' levels deeper than 0.1 eV were 0.3 eV from measured ones on average, and anion vacancies' 0.5 eV; any level at which the 4f shell of Pr gains or loses an electron is missing, and so is any charge that needs one."}, "notes": ["Charges from +1 to −3 were calculated, in a supercell of 48 atoms whose images lie 10.2 Å apart. There, at one mean-value k-point, away from Γ, VASP relaxed 20 defect structures with PBEsol, and then, with r²SCAN, the best at each charge that the defect held. A relaxation stops, often at its first step in the second functional, once it is predicted to gain under 4 meV more in the first or 8 meV in the second, and that gain is counted. One that runs out of steps may have up to 50 meV left. The size correction (after Kumagai and Oba) uses a static permittivity of 11.5 to 11.7 by axis.", "The 4f electrons of Pr are held in the core, so any band edge, level or trapping that they would bring is left out.", "This Pr has its usual valence at a charge of +1, so at −1 the last electrons may be trapped on the host's atoms beside it. Only the nearest neighbours are listed, so longer bonds may be left out.", "The remaining notes are on the crystal's structure and ground state.", "The gap in r²SCAN is typically 20 to 30% too narrow, by our tests."], "caution": "Some of these results are doubtful; see the notes after them.", "values": {"host_band_gap_eV": 1.76, "stable_charges": null, "transition_levels": [{"charges": "+1/-1", "above_valence_band_eV": null, "below_conduction_band_eV": null}]}, "structure": {"cell": {"a": 5.464, "c": 10.814}, "sites": [["Be", "2a", 0, 0, 0], ["Zn", "2c", 0, 0.5, 0.25], ["Si", "2b", 0, 0, 0.5], ["Si", "2d", 0, 0.5, 0.75], ["As", "8g", 0.2374, 0.248, 0.8802]], "relaxed_in": "r²SCAN", "starting_structure": "a calculated one from the Open Quantum Materials Database"}, "ground_state": {"method": "r²SCAN", "program": "our DFT code", "energy_above_hull_meV_per_atom": 10, "magnetic_order": "none"}, "notes_on_the_results": {"notes": ["VASP then ran HSE06 on five of the defect's structures and on the perfect cell, with the atoms held. Those are the states that were stable in r²SCAN or might become so, and the hybrid hasn't tested any other charge. The valence-band top is the perfect cell's highest level, moved by r²SCAN's step from its k-point to the true top, and the gap of 1.8 eV is HSE06's by our DFT code.", "As the Fermi level rises through the gap, the defect's charge seems to go from +1 to −1. (+1/−1) isn't settled: at a charge of 0, the study in r²SCAN, with self-interaction taken out, traps its electron, and the hybrid binds it less than that study does, and by under 0.6 eV if at all, on a structure from that study. Whatever that state's energy, the charges +1 and −1 cross 1.48 eV above the valence-band top and 0.28 eV below the conduction-band bottom, so the donor level is at least that deep. The charge of −1 may not be stable at all, since the state at a charge of 0 may lie lower.", "Counting from the valence-band top, the study from r²SCAN's energies, in the same gap, has (+1/0) at 1.45 eV; (0/−1) at 1.46 eV. That study's energy at a charge of 0 isn't plain r²SCAN's, whose self-interaction tends to spread a carrier. The trapped electron's energy is taken from its orbital, as calculated in the same structure without that carrier. Not all of that study's levels are settled.", "At a charge of +1, it has 4 As at 2.73 to 3.10 Å and 1 Be at 3.21 Å, where Zn had 4 As at 2.42 Å, and lies 0.9 Å off the site. At a charge of −1, it has 4 As at 2.77 to 3.00 Å, 1 Si at 2.89 Å and 1 Be at 3.22 Å, where Zn had 4 As at 2.42 Å, and lies 1.1 Å off the site, and one As atom has moved 1.3 Å away from the defect's site, and two As have formed a bond of 2.70 Å.", "With self-interaction taken out, the study in r²SCAN traps an electron 0.31 eV from the conduction-band bottom, at a charge of 0. Methods can differ by half an eV or more on such a carrier, even on one structure.", "These further numbers aren't settled. A state at a charge of 0 isn't counted, since a carrier is bound less than in r²SCAN with its self-interaction taken out. If it is counted, then by HSE06's own states, at +1, 0, −1 and −2, the metastable (+1/0) lies 0.25 eV below the conduction-band bottom."]}, "run_times": {"this_property": ["Our DFT code, r²SCAN single point (8 atoms, 75 k-points): 8 s on 4 vCPUs (AMD EPYC).", "Our DFT code, HSE06 single point with band energies (8 atoms, 5×5×5 k-mesh, bands at 4 k-points): 80 s on 16 vCPUs (AMD EPYC).", "Our DFT code, r²SCAN single point with band energies (8 atoms, 128 k-points, bands at 4 k-points): 11 s on 4 vCPUs (AMD EPYC).", "Our DFT code, r²SCAN DFPT Γ-point phonons, permittivity and Born charges with their ground state (8 atoms, 128 k-points, 432-point k-mesh for the density and further k-points of its own for the field's response): 55 s on 16 vCPUs (AMD EPYC).", "pydefect, finite-size charge corrections, 26 runs: 2 to 4 s each on 4 vCPUs (AMD EPYC), summing to 73 s.", "Its runs, timed or not, include those on the perfect crystal, and the semilocal search for the defect's structures."]}}